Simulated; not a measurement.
{"formula": "LaScSn", "space_group": "P4/nmm", "property": "orbital make-up of the electronic states", "method": {"name": "r²SCAN, with Löwdin's projections of the states", "program": "our DFT code", "known_error": "In our tests on 61 crystals, our DFT code and VASP agreed within 0.05 eV on a centre and 1 point on a share nine times in ten, but another choice of orbitals often changes a share by 10 to 60% of itself, and typically moves a centre by 0.1 eV, or by 0.3 for an early metal's d and 0.7 for a metal's p."}, "notes": ["Our DFT code projects the states on free atoms' orbitals, made orthogonal by Löwdin's method, and our own script averages over energy, so counts and shares are approximate.", "A shell's centre is the mean energy of the middle 80% of its filled states, over all its element's atoms, and its marks are the means around their 10% and 90% points. Its count includes its share of the bonds, so a formally empty shell has one too.", "Energies are from the Fermi level, and states are counted down to −12 eV, or −17 for La 5d, Sc 3d, Sn 5s and Sn 5p. A shell may have gaps between its marks, so its centre is a mean and needn't be a level. Weight in a distant band can pull a mark far out, and the centre too.", "Densities of states are of both spins, and are converged to about 5%, except beside narrow peaks and in dips. Those at the Fermi level are averaged over about 0.1 eV, so beside a steep edge they take in its tail.", "The rest of the states lies in shells that aren't named, such as most elements' outer s, or in no orbital, as between the atoms. Most metals' empty p shells aren't projected on, so their neighbours' counts and shares take in part of that weight.", "The d shells of La and Sc are wide enough to take in part of the neighbours' states, so their weight in the filled states and at the Fermi level can be too high.", "The f shell of La is empty in the free atom, so its count is mixed in from other states, and its weight in the filled states and at the Fermi level depends much on the projection.", "These states are calculated without spin–orbit coupling, which would split Sn 5p.", "The remaining notes are on the crystal's structure and ground state.", "r²SCAN can give a metal moments that are too large, or that the real one lacks, and can choose the wrong order."], "structure": {"origin_choice": 2, "cell": {"a": 4.603, "c": 8.402}, "sites": [["La", "2c", 0.25, 0.25, 0.3529], ["Sc", "2a", 0.75, 0.25, 0], ["Sn", "2c", 0.25, 0.25, 0.7612]], "relaxed_in": "r²SCAN", "starting_structure": "a calculated one from the Open Quantum Materials Database"}, "values": {"filled_shells": {"La 5d": {"electrons_per_atom": 2.1, "centre_eV": -1.71, "lower_mark_eV": -5.2, "upper_mark_eV": -0.6}, "La 4f": {"electrons_per_atom": 0.1, "centre_eV": -1.35, "lower_mark_eV": -3.5, "upper_mark_eV": -0.2}, "Sc 3d": {"electrons_per_atom": 1.8, "centre_eV": -1.43, "lower_mark_eV": -4.0, "upper_mark_eV": -0.3}, "Sn 5s": {"electrons_per_atom": 1.4, "centre_eV": -7.47, "lower_mark_eV": -7.9, "upper_mark_eV": -6.4}, "Sn 5p": {"electrons_per_atom": 3.3, "centre_eV": -2.08, "lower_mark_eV": -3.3, "upper_mark_eV": -1.2}}, "states_at_the_fermi_level_per_eV_per_atom": 0.61, "mean_states_per_eV_per_atom_in_ranges_from_the_fermi_level": {"−1.5 to 0 eV": 0.61, "−0.3 to 0 eV": 0.41, "0 to 0.3 eV": 1.07, "0 to 1.5 eV": 1.33}, "shares_at_the_fermi_level_percent": {"Sc 3d": 53, "La 5d": 29, "Sn 5p": 6, "La 4f": 4, "Sn 5s": 1, "the rest": 7}, "states_at_the_fermi_level_per_eV_per_atom_of_its_element": {"La 5d": 0.52, "La 4f": 0.081, "Sc 3d": 0.97, "Sn 5s": 0.012, "Sn 5p": 0.11}}, "ground_state": {"method": "r²SCAN", "program": "our DFT code", "energy_above_hull_meV_per_atom": 0, "magnetic_order": "ferromagnetic"}, "notes_on_the_results": {"notes": ["Within 1.5 eV of the Fermi level the density of states, per eV and atom and averaged over about 0.1 eV, is highest (2.34) at the upper end of that range. Within 1.5 eV of the Fermi level it is lowest (0.23) at −0.40 eV."]}, "run_times": {"this_property": ["Our DFT code, r²SCAN single point with density of states (6 atoms, 320 k-points, 1,568-point k-mesh for the density of states, spin-polarised): 38 s on 16 vCPUs (AMD EPYC)."]}}